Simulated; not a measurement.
{"formula": "LaScPd5Si2", "space_group": "P4/mmm", "property": "plasma frequency and Fermi velocity", "method": {"name": "r²SCAN", "program": "The DFT code and BoltzTraP2 26.3.1", "known_error": "In our tests on 28 metals, its plasma frequencies missed the measured ones by 13% in the median and were mostly too high, most of all in the magnets Fe and FeSn, at 1.7 and 2.6 times the measured."}, "notes": ["BoltzTraP2 interpolated the bands from 798 irreducible k-points. The sums over the Fermi surface are at 300 K, without spin–orbit coupling. The plasma frequency is Drude's, unscreened. All electrons are taken to have one mean free path λ, which isn't calculated. Correlations that make electrons heavier are left out."], "structure": {"cell": {"a": 4.145, "c": 9.046}, "sites": [["La", "1a", 0, 0, 0], ["Sc", "1b", 0, 0, 0.5], ["Pd", "1c", 0.5, 0.5, 0], ["Pd", "4i", 0, 0.5, 0.2424], ["Si", "2h", 0.5, 0.5, 0.3743]], "relaxed_in": "r²SCAN", "starting_structure": "a calculated one from the Alexandria database"}, "values": {"plasma_frequency_eV": 3.14, "rms_fermi_velocity_1e5_m_per_s": 4.43, "resistivity_times_mean_free_path_1e-16_ohm_m2": 24.1, "lowest_plasma_frequency_eV": 3.13, "highest_plasma_frequency_eV": 3.17, "resistivity_times_mean_free_path_along_best_axis_1e-16_ohm_m2": 23.0, "resistivity_times_mean_free_path_along_worst_axis_1e-16_ohm_m2": 26.5}, "ground_state": {"method": "r²SCAN", "program": "dft", "energy_above_hull_meV_per_atom": 96, "magnetic_order": "none"}, "notes_on_the_results": {"notes": ["The plasma frequency is 3.13 eV in the ab plane and 3.17 along c, with a root mean square of 3.14. On their own k-mesh, these sums have 0.33 states per eV and atom at the Fermi level.", "The resistivity times λ is 23.0 × 10⁻¹⁶ Ω m² in the ab plane and 26.5 along c, with a harmonic mean of 24.1."]}, "run_times": {"this_property": ["r²SCAN single point with band energies, 2 runs (9 atoms, 294 k-points): 16 s (bands at 126 k-points) and 20 s (bands at 60 k-points) on 4 vCPUs.", "r²SCAN single point with band energies, 5 runs (9 atoms, 294 k-points): from 9 s (bands at 320 k-points) to 15 s (bands at 798 k-points) on 16 vCPUs, summing to 51 s.", "BoltzTraP2, band interpolation and Boltzmann transport, 4 runs (9 atoms, 5 bands): from 4 s (60 irreducible k-points) to 7 s (798 irreducible k-points) on 4 vCPUs (AMD EPYC), summing to 19 s.", "Together these used 17 vCPU-minutes."]}}